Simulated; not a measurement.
{"formula": "CoSb2O4", "space_group": "P4_2/m", "property": "surface energy and band edges", "of": {"face": "(2 1 0)", "termination": "half a plane of Co, with SbO2 at 0.11 Å beneath it as cut"}, "method": {"name": "r²SCAN+U (U = 2.3 eV on Co) on a slab", "program": "dft", "known_error": "Magnets with a gap are untested, and on ten faces of other crystals ionisation energies were on average 0.8 eV too low in r²SCAN and 0.4 eV off in HSE06, and up to 1.7 and 1.1 too low. No slab in those tests had a U."}, "notes": ["The slab was started in the crystal's magnetic order, and no other was tried at the face.", "The band edges are the crystal's own, and leave out the face's states in the gap.", "The moments are sizes, for each element's outermost atoms, however deep those lie. Each is within a sphere whose radius is about 0.4 of its atom's shortest bond, so a change in that bond at the face changes the value by that alone.", "The cut leaves half of one plane on each side, and a face that ends in a whole plane can have very different values.", "The cut breaks 8.8 Co–O (2.07 to 2.16 Å) bonds per nm², for the two new faces together.", "The slab is bare and stoichiometric. A learned potential (PET-OMat) chose its cut and starting positions, from which r²SCAN+U relaxed it, with its middle held. A reconstruction may have been missed.", "The values leave out spin–orbit coupling.", "The remaining notes are on the crystal's structure and ground state.", "In our tests on oxides, the gap in r²SCAN with a U missed measured ones by 0.5 eV on average, and was about as often too wide as too narrow.", "r²SCAN+U can choose the wrong magnetic order, or give one to a crystal that really has none.", "With a U, an order of the d orbitals can distort a crystal far more than it really does."], "caution": "Some of these results are doubtful; see the notes after them.", "structure": {"cell": {"a": 8.542, "c": 5.962}, "sites": [["Co", "4i", 0, 0.5, 0.246], ["Sb", "4j", 0.165, 0.1722, 0], ["Sb", "4j", 0.3348, 0.6784, 0], ["O", "4j", 0.1384, 0.3985, 0], ["O", "4j", 0.3616, 0.904, 0], ["O", "8k", 0.1771, 0.6799, 0.2483]], "relaxed_in": "r²SCAN+U (U = 2.3 eV on Co)", "starting_structure": "a calculated one from the Materials Project", "slab": {"atoms": 140, "thickness_A": 19.1, "surface_cell": {"a": 5.96, "b": 19.1, "gamma": 90.0}}}, "values": {"surface_energy_J_per_m2": 0.52, "ionisation_energy_eV": 5.62, "electron_affinity_eV": 3.21, "gap_at_face_eV": 2.19, "filled_surface_states_above_valence_top_eV": 0.23, "tensile_surface_stress_averaged_over_directions_N_per_m": 0.1, "outer_atoms_move_out_from_slab_middle_A": {"Co": -0.64}, "moment_within_spheres_of_topmost_atoms_μB": {"Co": 2.38}, "their_moment_within_spheres_in_the_crystal_μB": {"Co": 2.61}}, "ground_state": {"method": "r²SCAN+U", "program": "dft", "energy_above_hull_meV_per_atom": 0, "magnetic_order": "antiferromagnetic"}, "notes_on_the_results": {"notes": ["Relaxing moves Co atoms by up to 1.1 Å, so the values are of a face that has rearranged, and may no longer end as it was cut.", "A calculation of the band edges in HSE06 failed.", "In the slab's middle, the orbitals that have a U started from the crystal's own filling. Near its faces they went on from a thinner slab's, which had started from that too. The free atoms were slightly shaken. Some or all of the outer Co ions ended in another filling than the crystal's. The outer ions' other fillings weren't searched, and one may lie lower.", "Another cut of this face gives 0.4 J/m², as the mean of its two sides.", "The remaining notes are on the crystal's structure and ground state.", "The crystal's structure is within 0.1 Å of space group P4_2/mbc.", "The crystal's relaxation began in space group P4_2/mbc with 28 atoms in the primitive cell, and didn't keep that symmetry."]}, "run_times": {"this_property": ["The learned potential PET-OMat, first guess at the structure, which DFT may not use (28 atoms): 17 s on 4 vCPUs (Intel Xeon).", "The learned potential PET-OMat, screening and relaxations of candidate slabs, 4 runs: from 55 s (at most 96 atoms, 1 face) to 7.2 min (at most 197 atoms, 6 faces) on 16 vCPUs, summing to 16 min.", "r²SCAN+U relaxation in a fixed cell, 10 runs (spin-polarised): from 68 s (28 atoms, 36 k-points, 5 steps) to 23 min (140 atoms, 3 k-points, cell with vacuum, 8 steps) on 16 vCPUs (Intel Xeon), summing to 85 min.", "r²SCAN+U single point, 15 runs (spin-polarised): from 22 s (28 atoms, 36 k-points) to 17 min (140 atoms, 8 k-points, cell with vacuum) on 16 vCPUs (Intel Xeon), summing to 63 min.", "r²SCAN+U single point with band energies, 3 runs (spin-polarised, cell with vacuum): from 11 min (84 atoms, 12 k-points, bands at 29 k-points) to 24 min (140 atoms, 8 k-points, bands at 14 k-points) on 16 vCPUs, summing to 50 min.", "r²SCAN+U single point with band energies (28 atoms, 16 k-points, bands at 1 k-point, spin-polarised): 40 s on 4 vCPUs (Intel Xeon).", "HSE06 single point with band energies (28 atoms, 16 k-points, bands at 2 k-points, spin-polarised): 1.8 min on 16 vCPUs (AMD EPYC).", "HSE06 single point, unfinished (56 atoms, 6 k-points, spin-polarised, cell with vacuum): 20 h on 16 vCPUs (Intel Xeon).", "HSE06 single point, unfinished, 2 runs (84 atoms, 3 k-points, spin-polarised, cell with vacuum): 5.0 h each on 32 vCPUs (Intel Xeon).", "HSE06 single point, with its SCF unconverged, 2 runs (84 atoms, 3 k-points, spin-polarised, cell with vacuum): 17 to 19 min each on 32 vCPUs (Intel Xeon).", "Together these used 717 vCPU-hours.", "These runs were for 4 cuts of its faces together."]}}